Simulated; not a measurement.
{"formula": "CoRuIr3", "space_group": "C2/m", "property": "orbital make-up of the electronic states", "method": {"name": "r²SCAN, with Löwdin's projections of the states", "program": "our DFT code", "known_error": "In our tests on 61 crystals, our DFT code and VASP agreed within 0.05 eV on a centre and 1 point on a share nine times in ten, but another choice of orbitals often changes a share by 10 to 60% of itself, and typically moves a centre by 0.1 eV, or by 0.3 for an early metal's d and 0.7 for a metal's p."}, "notes": ["Our DFT code projects the states on free atoms' orbitals, made orthogonal by Löwdin's method, and our own script averages over energy, so counts and shares are approximate.", "A shell's centre is the mean energy of the middle 80% of its filled states, over all its element's atoms, and its marks are the means around their 10% and 90% points. Its count includes its share of the bonds, so a formally empty shell has one too.", "Energies are from the Fermi level, and states are counted down to −12 eV. A shell may have gaps between its marks, so its centre is a mean and needn't be a level. Weight in a distant band can pull a mark far out, and the centre too.", "Densities of states are of both spins, and are converged to about 5%, except beside narrow peaks and in dips. Those at the Fermi level are averaged over about 0.1 eV, so beside a steep edge they take in its tail.", "The rest of the states lies in shells that aren't named, such as most elements' outer s, or in no orbital, as between the atoms. Most metals' empty p shells aren't projected on, so their neighbours' counts and shares take in part of that weight.", "These states are calculated without spin–orbit coupling, which would split Ir 5d.", "The remaining notes are on the crystal's structure and ground state.", "r²SCAN puts the magnetic metals Cr, Fe and Co too low in energy beside many of their compounds, so one that has been made can seem unstable, most of all where that element is among its competing phases.", "r²SCAN can give a metal moments that are too large, or that the real one lacks, and can choose the wrong order."], "structure": {"cell": {"a": 9.774, "b": 2.705, "c": 10.23, "beta": 93.45}, "sites": [["Co", "4i", 0.1361, 0, 0.4853], ["Ru", "4i", 0.3329, 0, 0.0836], ["Ir", "4i", 0.0676, 0, 0.1177], ["Ir", "4i", 0.2649, 0, 0.7106], ["Ir", "4i", 0.4681, 0, 0.3261]], "relaxed_in": "r²SCAN", "starting_structure": "a calculated one from the Alexandria database"}, "values": {"filled_shells": {"Co 3d": {"electrons_per_atom": 7.6, "centre_eV": -2.85, "lower_mark_eV": -5.2, "upper_mark_eV": -0.7}, "Ru 4d": {"electrons_per_atom": 7.2, "centre_eV": -3.54, "lower_mark_eV": -6.6, "upper_mark_eV": -0.8}, "Ir 5d": {"electrons_per_atom": 7.9, "centre_eV": -4.03, "lower_mark_eV": -6.8, "upper_mark_eV": -1.1}}, "states_at_the_fermi_level_per_eV_per_atom": 0.87, "mean_states_per_eV_per_atom_in_ranges_from_the_fermi_level": {"−1.5 to 0 eV": 0.92, "−0.3 to 0 eV": 0.85, "0 to 0.3 eV": 0.94, "0 to 1.5 eV": 1.22}, "shares_at_the_fermi_level_percent": {"Ir 5d": 50, "Ru 4d": 22, "Co 3d": 22, "the rest": 6}, "states_at_the_fermi_level_per_eV_per_atom_of_its_element": {"Co 3d": 0.94, "Ru 4d": 0.95, "Ir 5d": 0.73}}, "ground_state": {"method": "r²SCAN", "program": "our DFT code", "energy_above_hull_meV_per_atom": 36, "magnetic_order": "ferromagnetic"}, "notes_on_the_results": {"notes": ["Within 1.5 eV of the Fermi level the density of states, per eV and atom and averaged over about 0.1 eV, is highest (1.64) at +0.90 eV. Within 1.5 eV of the Fermi level it is lowest (0.51) at the upper end of that range."]}, "run_times": {"this_property": ["Our DFT code, r²SCAN single point with density of states (10 atoms, 784 k-points, 4,375-point k-mesh for the density of states, spin-polarised): 3.2 min on 16 vCPUs (AMD EPYC)."]}}